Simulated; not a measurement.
{"formula": "EuZn2P2", "space_group": "P-3m1", "property": "sound speeds, the Debye temperature, and rough estimates of the thermal conductivity", "method": {"name": "Christoffel's equation for sound, starting from the crystal as relaxed in PBE", "program": "dft", "run_in": "PBE", "by_quantity": ["Debye temperature, longitudinal speed of sound, transverse speed of sound: PBE, from the elastic constants"], "in_general": "The elastic constants, from strained cells in the ground state's own method, give the speeds and the Debye temperature. Cahill's model gives the conductivity of a glass, and Slack's formula a rough one for the crystal, with no scattering calculated and the anharmonicity guessed from Poisson's ratio. In our test on 51 measured crystals, with r²SCAN's elastic constants, Slack's was typically off by a factor of 2.6, either way. The ground state's own program gives the stresses. Our own scripts fit the elastic constants to them, and apply the published formulas."}, "structure": {"cell": {"a": 4.087, "c": 6.861}, "sites": [["Eu", "1a", 0, 0, 0], ["Zn", "2d", "1/3", "2/3", 0.3649], ["P", "2d", "1/3", "2/3", 0.7334]], "relaxed_in": "PBE", "starting_structure": "a calculated one from the Materials Project"}, "values": {"longitudinal_sound_speed_of_a_polycrystal_in_km/s": 4.6, "shear_sound_speed_of_a_polycrystal_in_km/s": 2.7, "Debye_mean_of_the_sound_speeds_in_km/s": 2.98, "highest_sound_speed_in_any_direction_in_km/s": 4.9, "lowest_sound_speed_in_any_direction_in_km/s": 2.44, "acoustic_impedance_of_a_polycrystal_in_MRayl": 26.6, "Debye_temperature_from_the_elastic_constants_in_K": 328, "least_lattice_thermal_conductivity_at_300_K_by_Cahill's_model_in_W/(m_K)": 0.71, "lattice_thermal_conductivity_at_300_K_by_Slack's_formula_in_W/(m_K)": null}, "notes_on_the_results": {"notes": ["Sound, from the elastic constants by the DFT code's PBE: in a polycrystal 4.60 km/s lengthwise and 2.70 in shear, from a bulk modulus of 66.1 GPa, a shear modulus of 42.1 GPa and a density of 5.77 g/cm³. Its acoustic impedance is 26.6 MRayl.", "The three waves' speeds in km/s are 4.80, 3.05 and 2.44 along a; 4.37, 2.58 and 2.58 along c. Over all directions they range from 2.44 to 4.90.", "Debye temperature: 328 K, from a mean speed of 2.98 km/s, which is over the single crystal's directions and weights the slowest waves most.", "Cahill's model gives 0.71 W/(m K) at 300 K for the conductivity that its lattice would have as a glass, which is roughly the least that it could have.", "In PBE it is a metal, whose electrons carry and scatter heat, so Slack's estimate is left out."]}, "run_times": {"this_calculation": ["PBE relaxation in a fixed cell for the elastic constants, 5 runs (5 atoms, 2,890 k-points, spin-polarised): from 25 s (2 steps) to 2.6 min (5 steps) on 16 vCPUs, summing to 8.4 min."]}}